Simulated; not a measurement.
{"material": "amorphous Si₃₆N₃₄H₃₀ at 2.530 g/cm³", "nominal_atomic_percent": {"H": 30.0, "N": 34.0, "Si": 36.0}, "how_its_cells_were_made": "Learned potentials (NEPs) cooled 6 melts of about 127 atoms (starting temperature 3600 to 4000 K) at 8 to 34 K/ps, at the stated density. Of several coolings of each, the amorphous one of lowest energy was annealed by the learned potential PET-MAD. The amorphous ones were 1 from NEP89 and 5 from the NEP fitted to PBEsol. VASP, in r²SCAN+rVV10 without spin, then relaxed each glass's atoms at 0 K. Springs hindered gas molecules from forming while it was hot. The density is an input. So fast a quench leaves far more dangling bonds than a real film has, and the composition may really crystallise or unmix.", "cell": "Number 1 of 6. One cell's values scatter about the glass's.", "atoms_in_the_cell": {"H": 38, "N": 44, "Si": 46}, "structure": {"method": "A learned potential's quench, last relaxed in r²SCAN+rVV10 by our DFT code.", "cubic_cell_side_angstrom": 10.851, "positions_angstrom": {"H": [[10.2, 9.37, 5.2], [4.41, 2.41, 9.97], [10.02, 5.43, 2.83], [5.42, 9.17, 0.49], [8.0, 5.54, 10.44], [5.51, 2.86, 4.94], [5.21, 8.02, 9.18], [5.2, 0.67, 1.03], [5.88, 2.49, 2.28], [5.13, 10.19, 5.2], [6.65, 8.44, 4.28], [1.67, 8.98, 9.83], [0.26, 9.71, 0.94], [8.19, 7.73, 9.02], [7.31, 6.24, 8.17], [6.37, 3.86, 6.88], [10.05, 2.22, 10.58], [3.39, 2.24, 5.63], [8.6, 9.92, 3.6], [3.25, 10.09, 0.71], [4.22, 6.44, 8.14], [9.7, 5.35, 0.73], [5.96, 6.7, 10.08], [2.39, 0.85, 3.87], [0.41, 0.72, 10.83], [3.95, 1.71, 3.32], [7.78, 8.4, 2.94], [6.3, 10.31, 3.09], [3.86, 10.55, 3.26], [4.56, 4.55, 5.96], [7.09, 10.5, 10.76], [6.22, 7.55, 1.99], [2.55, 1.22, 1.13], [1.43, 6.89, 0.91], [8.45, 6.29, 1.76], [1.11, 5.05, 0.15], [2.99, 7.51, 10.03], [7.82, 6.71, 3.61]], "N": [[8.84, 3.02, 8.5], [2.12, 8.76, 2.48], [10.01, 3.89, 4.94], [2.1, 9.66, 5.15], [8.48, 8.15, 6.71], [10.18, 6.7, 5.08], [1.58, 3.11, 3.52], [7.75, 2.95, 0.48], [5.27, 1.54, 7.26], [7.66, 4.09, 3.25], [2.98, 7.05, 5.89], [8.46, 0.34, 6.67], [9.56, 9.84, 9.81], [2.47, 0.98, 7.72], [5.51, 5.91, 4.11], [1.62, 9.9, 9.4], [6.36, 9.77, 7.8], [6.21, 4.06, 9.32], [0.16, 10.7, 3.34], [4.3, 8.1, 3.89], [5.71, 7.44, 6.57], [8.77, 1.56, 4.05], [3.83, 5.02, 10.17], [10.52, 0.82, 8.29], [0.74, 3.24, 7.92], [3.53, 3.61, 7.83], [10.08, 5.47, 7.47], [0.61, 8.05, 7.08], [3.38, 3.55, 1.51], [10.59, 7.04, 9.72], [10.32, 7.94, 2.59], [3.81, 6.44, 1.79], [8.45, 8.44, 0.55], [9.97, 2.94, 2.21], [1.68, 4.52, 5.83], [7.82, 5.49, 5.77], [8.98, 0.47, 1.43], [7.3, 1.24, 9.04], [0.75, 1.6, 5.69], [1.79, 5.8, 8.39], [5.9, 4.89, 1.13], [4.5, 10.83, 9.42], [3.47, 9.09, 7.55], [1.53, 6.25, 3.46]], "Si": [[9.07, 3.18, 3.68], [8.44, 10.13, 0.28], [9.18, 2.11, 0.9], [0.88, 1.61, 7.43], [3.33, 3.04, 3.13], [9.26, 8.13, 9.91], [9.56, 5.3, 5.85], [1.28, 0.3, 4.62], [4.5, 3.7, 9.26], [0.79, 3.25, 5.05], [4.29, 4.63, 4.52], [7.66, 1.07, 5.29], [2.23, 8.5, 6.46], [3.01, 10.44, 8.58], [5.07, 7.08, 2.75], [0.15, 10.74, 9.64], [6.28, 2.56, 6.19], [1.99, 4.34, 7.52], [0.35, 6.69, 8.12], [6.47, 9.97, 4.57], [5.13, 8.57, 7.82], [10.19, 4.07, 8.54], [2.39, 5.79, 4.87], [4.63, 7.17, 5.29], [7.25, 5.51, 4.16], [10.63, 5.39, 10.45], [6.76, 3.57, 1.79], [3.67, 2.04, 7.07], [4.61, 10.4, 0.27], [7.6, 9.67, 6.59], [6.54, 5.39, 10.41], [10.06, 8.15, 6.0], [5.89, 0.43, 8.44], [0.79, 2.81, 2.05], [10.71, 6.55, 3.49], [4.15, 4.96, 0.98], [0.51, 9.31, 2.32], [8.82, 1.28, 8.07], [7.34, 6.81, 6.82], [7.45, 2.89, 9.57], [3.15, 9.36, 3.73], [8.68, 7.71, 2.02], [2.24, 7.08, 2.12], [2.31, 2.52, 0.36], [3.23, 6.3, 9.21], [9.33, 0.25, 3.12]]}}, "density": {"method": "It's an input.", "g_per_cm3": 2.53}, "pressure": {"method": "The static pressure at that density, in r²SCAN+rVV10 by our DFT code.", "known_error": "It was within 1.5 GPa of VASP's in 19 films. It depends on the quench, and isn't a prediction of a deposited film's stress.", "gpa": 4.1}, "thermal_conductivity": {"method": "Calculated by the harmonic theory of Allen and Feldman, in r²SCAN+rVV10 without spin, by our plane-wave PAW DFT code. That relaxed the cell's atoms again at its volume, to 0.003 eV/Å, and found its force constants by perturbation theory, at 500 eV and the k-point (¼, ¼, ¼). They were interpolated to 4×4×4 wavevectors, with the long-ranged forces of the Born charges. A mode's diffusivity sums its couplings to the others by the heat flux, and we gave that sum's delta function a Gaussian's standard deviation of 1.8 meV, which is four spacings of the lower half of the modes. The modes have Bose–Einstein statistics, and the structure is frozen at every temperature. Anharmonicity, the long free paths of sound waves, any electrons' heat and a film's interfaces are left out.", "known_error": "It failed its check, and can read far too low. For 17 films of silicon nitride, silicon and carbon at room temperature, it gave a median 0.7 of the measured value, and 0.4 to 1.0 for eight in ten. It told them apart no better than one constant does. Hydrogenated silicon came out at a third of the measured value, and a bulk diamond-like carbon at under a tenth. Three carbon films read 0.8 to 1.5 at room temperature, and 0.4 to 0.9 at 100 K.", "at_300_k_w_per_m_k": 0.935, "along_x_y_and_z_at_300_k_w_per_m_k": [1.09, 0.941, 0.774], "by_temperature_w_per_m_k": {"100 K": 0.373, "150 K": 0.572, "200 K": 0.725, "250 K": 0.843, "300 K": 0.935, "400 K": 1.06, "500 K": 1.15, "600 K": 1.2}}, "dielectric_response": {"method": "Perturbation theory in r²SCAN+rVV10 by our DFT code, on a shifted 2×2×2 mesh, with the ions' part from the harmonic modes at Γ. One soft mode can dominate that part in a cell.", "known_error": "These weren't checked against measurements, and defect levels in a quenched cell's gap can inflate them. In 16 cells the electronic constant was a median 7% above that of a method in VASP, and the static one 11%.", "electronic_dielectric_constant": 4.49, "static_dielectric_constant": 7.86, "mean_born_charges_e": {"H": -0.46, "N": -2.51, "Si": 2.78}}, "run_times": ["r²SCAN+rVV10 relaxation, perturbation theory with a field and Allen–Feldman sums in our DFT code (128 atoms): 773 s on 16 vCPUs (AMD EPYC)."]}